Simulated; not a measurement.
{"formula": "YScInAl", "space_group": "F-43m", "property": "plasma frequency and Fermi velocity", "method": {"name": "r²SCAN", "program": "The DFT code and BoltzTraP2 26.3.1", "known_error": "In our tests on 28 metals, its plasma frequencies missed the measured ones by 13% in the median and were mostly too high, most of all in the magnets Fe and FeSn, at 1.7 and 2.6 times the measured."}, "notes": ["BoltzTraP2 interpolated the bands from 1240 irreducible k-points. The sums over the Fermi surface are at 300 K, without spin–orbit coupling. The plasma frequency is Drude's, unscreened. All electrons are taken to have one mean free path λ, which isn't calculated. Correlations that make electrons heavier are left out."], "structure": {"cell": {"a": 7.156}, "sites": [["Y", "4a", 0, 0, 0], ["Sc", "4b", 0.5, 0.5, 0.5], ["In", "4c", 0.25, 0.25, 0.25], ["Al", "4d", 0.75, 0.75, 0.75]], "relaxed_in": "r²SCAN", "starting_structure": "a calculated one from the Alexandria database"}, "values": {"plasma_frequency_eV": 3.4, "rms_fermi_velocity_1e5_m_per_s": 4.91, "resistivity_times_mean_free_path_1e-16_ohm_m2": 24.0}, "ground_state": {"method": "r²SCAN", "program": "dft", "energy_above_hull_meV_per_atom": 95, "magnetic_order": "none"}, "notes_on_the_results": {"notes": ["On their own k-mesh, these sums have 0.42 states per eV and atom at the Fermi level."]}, "run_times": {"this_property": ["r²SCAN single point with band energies, 8 runs (4 atoms, 8×8×8 k-mesh): from 7 s (bands at 35 k-points) to 18 s (bands at 511 k-points) on 4 vCPUs (Intel Xeon), summing to 1.9 min.", "r²SCAN single point with band energies (4 atoms, 8×8×8 k-mesh, bands at 1,240 k-points): 11 s on 16 vCPUs (Intel Xeon).", "BoltzTraP2, band interpolation and Boltzmann transport, 5 runs (4 atoms, 3 bands): from 7 s (35 irreducible k-points) to 25 s (1,240 irreducible k-points) on 4 vCPUs (Intel Xeon), summing to 63 s.", "Together these used 15 vCPU-minutes."]}}